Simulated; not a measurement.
{"formula": "BaSrPd2In4", "space_group": "Amm2", "property": "relaxed structure and formation energy", "method": {"name": "r²SCAN", "program": "dft", "known_error": "On alloys and other crystals with few anions or none in our tests, it missed measured formation enthalpies by 0.05 eV per atom and volumes by 1.5% on average. Its competing phases and elements may have used any of our builds. Put on one zero, their energies agreed within 0.13 meV per atom in nine of ten, but about one magnetic run in fifty ended in another state."}, "notes": ["A learned potential took the relaxation's first steps, and DFT finished it. No distortion of lower symmetry was looked for, except any that an order of spins or orbitals brings, so the crystal may be unstable against one.", "The hull is built from a list of measured and predicted phases of these elements, in the same method. Most of those were relaxed by a learned potential and then loosely by DFT, which in a few left the potential's cell as it was.", "In our tests the cohesive energies of 22 transition metals missed by 0.4 eV per atom on average, and a compound carries its elements' errors in proportion.", "The states at the Fermi level are averaged over about 0.1 eV.", "A label such as Pd1 counts that element's sites, in the structure's order.", "Our list of phases has no other structure of this formula, so none was compared."], "values": {"formation_energy_eV_per_atom": -0.683, "energy_above_hull_meV_per_atom": 8, "cohesive_energy_eV_per_atom": 3.39, "band_gap_eV": 0.0, "states_at_fermi_level_per_eV_per_atom": 0.39, "unenhanced_sommerfeld_coefficient_mJ_per_K2_per_mol_of_atoms": 0.91, "density_g_per_cm3": 7.16, "volume_Å3_per_atom": 25.99, "magnetic_order": "none", "dimensions_of_bonding": 3, "is_polar": true, "nearest_neighbours_Å": {"Pd–In": 2.76, "Ba–Pd": 3.12, "Sr–Pd": 3.12}, "neighbours": {"Ba": "3 Pd (1 at 3.12 and 2 at 3.42 Å) and 10 In (4 at 3.59, 2 at 3.62 and 4 at 3.69 Å)", "Sr": "3 Pd (1 at 3.12 and 2 at 3.42 Å) and 10 In (4 at 3.54, 2 at 3.57 and 4 at 3.67 Å)", "Pd1": "6 In (2 at 2.82 and 4 at 2.87 Å) and 3 Ba (1 at 3.12 and 2 at 3.42 Å)", "Pd2": "6 In (2 at 2.76 and 4 at 2.83 Å) and 3 Sr (1 at 3.12 and 2 at 3.42 Å)", "In1": "3 Pd (1 at 2.76 and 2 at 2.87 Å), 3 In (2 at 3.17 and 1 at 3.20 Å), 2 Sr at 3.54 Å and 3 Ba (1 at 3.62 and 2 at 3.69 Å)", "In2": "3 Pd (1 at 2.82 and 2 at 2.83 Å), 3 In (1 at 3.05 and 2 at 3.17 Å), 3 Sr (1 at 3.57 and 2 at 3.67 Å) and 2 Ba at 3.59 Å"}, "lowest_mixture_of_other_formulas": [{"formula": "BaPdIn2", "space_group": "Cmcm", "share_of_atoms": 0.5, "formation_energy_eV_per_atom": -0.685, "structure_is_from": "the Materials Project"}, {"formula": "SrPdIn2", "space_group": "Cmcm", "share_of_atoms": 0.5, "formation_energy_eV_per_atom": -0.697, "structure_is_from": "the Materials Project"}], "energy_above_that_mixture_meV_per_atom": 8}, "structure": {"cell": {"a": 8.04, "b": 4.56, "c": 11.341}, "sites": [["Ba", "2a", 0, 0, 0], ["Sr", "2b", 0.5, 0, 0.1068], ["Pd", "2a", 0, 0, 0.275], ["Pd", "2b", 0.5, 0, 0.8314], ["In", "4c", 0.1988, 0, 0.714], ["In", "4c", 0.3102, 0, 0.3918]], "relaxed_in": "r²SCAN", "before_relaxation": {"source": "a calculated one from the Open Quantum Materials Database", "space_group": "Amm2", "cell": {"a": 8.113, "b": 4.622, "c": 11.097}, "sites": [["Ba", "2a", 0, 0, 0], ["Sr", "2b", 0.5, 0, 0.1188], ["Pd", "2a", 0, 0, 0.2791], ["Pd", "2b", 0.5, 0, 0.8398], ["In", "4c", 0.2, 0, 0.7136], ["In", "4c", 0.3092, 0, 0.4037]]}}, "notes_on_the_results": {"notes": ["The formation energy is relative to bcc Ba, fcc Sr (ferromagnetic in r²SCAN, unlike the real metal; the moments lower that metal by about 8 meV per Sr atom), fcc Pd (ferromagnetic in r²SCAN, unlike the real metal; the moments lower that metal by about 10 meV per Pd atom) and tetragonal In.", "No moments survive from a start with parallel spins."]}, "run_times": {"relaxation_and_ground_state": ["The learned potential PET-MAD, first guess at the structure, which DFT may not use (8 atoms): 10 s on 4 vCPUs (Intel Xeon).", "r²SCAN single point, 4 runs (8 atoms): from 15 s (192 k-points, light settings) to 29 s (480 k-points) on 4 vCPUs (AMD EPYC), summing to 91 s.", "r²SCAN relaxation, 2 runs (8 atoms): 16 s (240 k-points, 6 steps) and 24 s (480 k-points, 5 steps) on 16 vCPUs (AMD EPYC).", "r²SCAN single point with band energies (8 atoms, 240 k-points, bands at 172 k-points): 15 s on 16 vCPUs (AMD EPYC).", "Together these used 21 vCPU-minutes."]}}